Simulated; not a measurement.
{"formula": "La4RhAgAu2", "space_group": "R-3m", "property": "Bader charges", "method": {"name": "r²SCAN, with Bader's analysis of the density", "program": "our DFT code", "known_error": "In our tests on over 100 crystals, our DFT code's and VASP's mean charges of an element differed by 0.01 e in the median, and by about 0.3 e at most, in perchlorates, where our DFT code's match a calculation with all the electrons."}, "notes": ["Sites are numbered by element in the order of the structure's list, and are given only where an element's atoms differ by 0.05 e or more.", "A Bader charge is not an oxidation state: in a salt it's usually smaller, and in an alloy it also counts how the atoms share the space.", "Our own script averages the atoms' charges, and gives any maximum of the density on a bond between two like atoms of a non-metal or metalloid to those atoms.", "Electrons between the atoms, as in an electride, count as an atom's unless the density has a maximum there.", "The values leave out spin–orbit coupling."], "values": {"mean_charges_e": {"La": 1.38, "Rh": -1.69, "Ag": -0.92, "Au": -1.46}, "charges_of_unlike_sites_e": {"La1": 1.44, "La2": 1.33}, "mean_basin_volumes_Å3": {"La": 22.8, "Rh": 28.6, "Ag": 27.3, "Au": 30.4}}, "structure": {"cell": {"a": 5.313, "c": 25.516}, "sites": [["La", "6c", 0, 0, 0.1165], ["La", "6c", 0, 0, 0.3672], ["Rh", "3a", 0, 0, 0], ["Ag", "3b", 0, 0, 0.5], ["Au", "6c", 0, 0, 0.2395]], "relaxed_in": "r²SCAN", "starting_structure": "a calculated one from the Alexandria database"}, "ground_state": {"method": "r²SCAN", "program": "our DFT code", "energy_above_hull_meV_per_atom": 66, "magnetic_order": "none"}, "run_times": {"this_property": ["Our DFT code, r²SCAN single point with Bader charges (8 atoms, 500 k-points): 24 s on 4 vCPUs (AMD EPYC)."]}}